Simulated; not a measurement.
{"formula": "Na4PbCl6", "space_group": "Cmcm", "property": "spin–orbit splittings at the band edges", "method": {"name": "r²SCAN with spin–orbit coupling", "program": "dft", "known_error": "In our tests on 11 semiconductors with no atom heavier than tellurium, r²SCAN's split-off energies were typically 5% under the measured ones (in Carrier and Wei, arXiv:cond-mat/0403409), while its gaps are usually too narrow, and its spin splittings have had only one test against measurement (Sakano et al., arXiv:1205.3005)."}, "notes": ["The bands, and so the gap, were made self-consistent with spin–orbit coupling, with no atom moved.", "The crystal has an inversion, which with time reversal keeps every level twofold, so no band's spins are split.", "Coordinates of k are in the reciprocal axes of the conventional cell.", "The remaining notes are on the crystal's structure and ground state.", "Without spin–orbit coupling, the gap in r²SCAN of a halide of Tl or Pb is typically about 10% too narrow.", "With spin–orbit coupling a gap in r²SCAN is usually too narrow, so it needn't be nearer the real one than the gap without."], "structure": {"cell": {"a": 3.98, "b": 13.091, "c": 20.036}, "sites": [["Na", "8f", 0, 0.0946, 0.125], ["Na", "8f", 0, 0.3605, 0.0397], ["Pb", "4c", 0, 0.8424, 0.25], ["Cl", "4a", 0, 0, 0], ["Cl", "4c", 0, 0.1838, 0.25], ["Cl", "8f", 0, 0.2704, 0.5874], ["Cl", "8f", 0, 0.4506, 0.1633]], "relaxed_in": "r²SCAN", "starting_structure": "a calculated one from the Alexandria database"}, "values": {"r²SCAN_gap_without_the_coupling_eV": 4.66, "r²SCAN_gap_with_the_coupling_eV": 3.77, "valence_top_at": "near k = (0.22, 0, 0)", "conduction_bottom_at": "zone-boundary point k = (0, 1, 0)", "valence_spin_splitting_meV": 0, "valence_spin_splitting_coefficient_α_eV_Å": 0, "conduction_spin_splitting_meV": 0, "conduction_spin_splitting_coefficient_α_eV_Å": 0}, "ground_state": {"method": "r²SCAN", "program": "dft", "energy_above_hull_meV_per_atom": 12, "magnetic_order": "none"}, "notes_on_the_results": {"notes": ["Without the coupling, neither edge is a threefold level that lies clear of the other bands, so no split-off energy is given."]}, "run_times": {"this_property": ["r²SCAN+SOC single point with band energies (22 atoms, 24 k-points, with a search for the band edges over many further k-points): 11 s on 16 vCPUs (AMD EPYC)."]}}